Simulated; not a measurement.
{"formula": "Tl2AgIrCl6", "space_group": "Fm-3m", "property": "orbital make-up of the electronic states", "method": {"name": "r²SCAN+rVV10, with Löwdin's projections of the states", "program": "our DFT code", "known_error": "In our tests on 61 crystals, our DFT code and VASP agreed within 0.05 eV on a centre and 1 point on a share nine times in ten, but another choice of orbitals often changes a share by 10 to 60% of itself, and typically moves a centre by 0.1 eV, or by 0.3 for an early metal's d and 0.7 for a metal's p."}, "notes": ["Our DFT code projects the states on free atoms' orbitals, made orthogonal by Löwdin's method, and our own script averages over energy, so counts and shares are approximate.", "A shell's centre is the mean energy of the middle 80% of its filled states, over all its element's atoms, and its marks are the means around their 10% and 90% points. Its count includes its share of the bonds, so a formally empty shell has one too.", "Energies are from the valence-band top, and states are counted down to −12 eV, or −17 for Tl 6s, Tl 6p and Cl 3p. A shell may have gaps between its marks, so its centre is a mean and needn't be a level. Weight in a distant band can pull a mark far out, and the centre too.", "The shares of the highest filled and the lowest empty state are means over any states that are degenerate with them. Those within 0.3 eV can differ, since a flatter band nearby can outweigh that state.", "The rest of the states lies in shells that aren't named, such as most elements' outer s, or in no orbital, as between the atoms. At the lowest empty state it is so large that the named shells are a poor description. Most metals' empty p shells aren't projected on, so their neighbours' counts and shares take in part of that weight.", "These states are calculated without spin–orbit coupling, which would split Ir 5d and Tl 6p.", "The remaining notes are on the crystal's structure and ground state.", "r²SCAN+rVV10 puts Cu's and Ag's filled d levels too high, so such a compound's gap is typically 1 to 2 eV too narrow, and can close.", "With spin–orbit coupling a gap in r²SCAN+rVV10 is usually too narrow, so it needn't be nearer the real one than the gap without."], "structure": {"cell": {"a": 9.929}, "sites": [["Tl", "8c", 0.25, 0.25, 0.25], ["Ag", "4a", 0, 0, 0], ["Ir", "4b", 0.5, 0.5, 0.5], ["Cl", "24e", 0.2635, 0, 0]], "relaxed_in": "r²SCAN+rVV10", "starting_structure": "a calculated one from the Alexandria database"}, "values": {"filled_shells": {"Tl 6s": {"electrons_per_atom": 2.0, "centre_eV": -3.91, "lower_mark_eV": -5.4, "upper_mark_eV": -1.8}, "Tl 6p": {"electrons_per_atom": 0.7, "centre_eV": null, "lower_mark_eV": null, "upper_mark_eV": -0.7}, "Ag 4d": {"electrons_per_atom": 9.8, "centre_eV": -2.88, "lower_mark_eV": -4.8, "upper_mark_eV": -1.5}, "Ir 5d": {"electrons_per_atom": 7.4, "centre_eV": -2.1, "lower_mark_eV": -5.5, "upper_mark_eV": -0.1}, "Cl 3p": {"electrons_per_atom": 5.4, "centre_eV": -3.17, "lower_mark_eV": -5.5, "upper_mark_eV": -1.3}}, "shares_within_0.3_eV_of_the_valence_band_top_percent": {"Ir 5d": 61, "Cl 3p": 33, "Tl 6p": 2, "Tl 6s": 2, "Ag 4d": 1, "the rest": 1}, "shares_within_0.3_eV_of_the_conduction_band_bottom_percent": {"Ir 5d": 48, "Cl 3p": 14, "Ag 4d": 1, "the rest": 37}, "shares_of_the_highest_filled_state_percent": {"Ir 5d": 62, "Cl 3p": 36, "Tl 6s": 1, "Tl 6p": 1, "the rest": 1}, "shares_of_the_lowest_empty_state_percent": {"Ir 5d": 49, "Cl 3p": 10, "Ag 4d": 1, "the rest": 40}}, "ground_state": {"method": "r²SCAN+rVV10", "program": "our DFT code", "energy_above_hull_meV_per_atom": 18, "magnetic_order": "none"}, "notes_on_the_results": {"notes": ["Part of Tl 6p lies far down, among the s bands, which pull its lower mark down to −15.6 eV, and can pull its centre too, which comes out at −5.54 eV, so neither is given as a value."]}, "run_times": {"this_property": ["Our DFT code, r²SCAN+rVV10 single point with density of states (10 atoms, 5×5×5 k-mesh, 10×10×10 k-mesh for the density of states): 9 s on 16 vCPUs (Intel Xeon)."]}}